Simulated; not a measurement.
{"formula": "CaMg2MnH8", "space_group": "P-3m1", "property": "orbital make-up of the electronic states", "method": {"name": "r²SCAN, with Löwdin's projections of the states", "program": "our DFT code", "known_error": "In our tests on 61 crystals, our DFT code and VASP agreed within 0.05 eV on a centre and 1 point on a share nine times in ten, but another choice of orbitals often changes a share by 10 to 60% of itself, and typically moves a centre by 0.1 eV, or by 0.3 for an early metal's d and 0.7 for a metal's p."}, "notes": ["Our DFT code projects the states on free atoms' orbitals, made orthogonal by Löwdin's method, and our own script averages over energy, so counts and shares are approximate.", "A shell's centre is the mean energy of the middle 80% of its filled states, over all its element's atoms, and its marks are the means around their 10% and 90% points. Its count includes its share of the bonds, so a formally empty shell has one too.", "Energies are from the valence-band top, and states are counted down to −12 eV. A shell may have gaps between its marks, so its centre is a mean and needn't be a level. Weight in a distant band can pull a mark far out, and the centre too.", "The shares of the highest filled and the lowest empty state are means over any states that are degenerate with them. Those within 0.3 eV can differ, since a flatter band nearby can outweigh that state.", "The rest of the states lies in shells that aren't named, such as most elements' outer s, or in no orbital, as between the atoms. Most metals' empty p shells aren't projected on, so their neighbours' counts and shares take in part of that weight.", "The empty d shell of Ca is projected on for the shares, and not for the counts.", "The d shell of Ca is wide enough to take in part of the neighbours' states, so its weight in the filled states can be too high.", "The remaining notes are on the crystal's structure and ground state.", "r²SCAN can choose the wrong magnetic order, or give one to a crystal that really has none."], "caution": "The crystal's structure or ground state is in some doubt; see the notes after the results.", "structure": {"cell": {"a": 4.523, "c": 6.156}, "sites": [["Ca", "1a", 0, 0, 0], ["Mg", "2d", "1/3", "2/3", 0.3685], ["Mn", "1b", 0, 0, 0.5], ["H", "2d", "1/3", "2/3", 0.063], ["H", "6i", 0.168, 0.832, 0.6496]], "relaxed_in": "r²SCAN", "starting_structure": "a calculated one, made by putting other elements into a structure from the Materials Project or the Crystallography Open Database and relaxing it with the learned potential PET-OMat"}, "values": {"filled_shells": {"Mn 3d": {"electrons_per_atom": 6.3, "centre_eV": -1.7, "lower_mark_eV": -4.3, "upper_mark_eV": -0.2}, "H 1s": {"electrons_per_atom": 1.5, "centre_eV": -4.01, "lower_mark_eV": -6.9, "upper_mark_eV": -2.1}}, "shares_within_0.3_eV_of_the_valence_band_top_percent": {"Mn 3d": 89, "H 1s": 3, "Ca 3d": 1, "the rest": 6}, "shares_within_0.3_eV_of_the_conduction_band_bottom_percent": {"Mn 3d": 78, "Ca 3d": 7, "H 1s": 3, "the rest": 12}, "shares_of_the_highest_filled_state_percent": {"Mn 3d": 94, "Ca 3d": 1, "H 1s": 1, "the rest": 4}, "shares_of_the_lowest_empty_state_percent": {"Mn 3d": 73, "Ca 3d": 8, "H 1s": 4, "the rest": 15}}, "ground_state": {"method": "r²SCAN", "program": "our DFT code", "energy_above_hull_meV_per_atom": 26, "magnetic_order": "antiferromagnetic", "kind_of_order_is_decided_in_this_method": false}, "notes_on_the_results": {"notes": ["The remaining notes are on the crystal's structure and ground state.", "The magnetic order is undecided, since the lowest states are too close to rank with confidence.", "The gap depends on the order: in r²SCAN and on the same k-points, another state, with a net moment of 1.0 μB per formula unit, has a gap that is 0.23 eV narrower.", "Without a U, the gap in r²SCAN of a compound with moments on an open d shell can be several times too narrow."]}, "run_times": {"this_property": ["Our DFT code, r²SCAN single point with density of states, 2 runs (24 atoms, 192 k-points, 980-point k-mesh for the density of states, spin-polarised): 24 to 27 s each on 16 vCPUs (Intel Xeon).", "Of these, the runs added for the analysis of the shells (methods run: r²SCAN) used 6.4 vCPU-minutes.", "Of these, the runs added for the analysis of the band edges (methods run: r²SCAN) used 7.2 vCPU-minutes.", "A calculation may also rest on runs that weren't added for it."]}}